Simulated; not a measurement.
{"film": "amorphous In–Ga–Zn oxide (In:Ga:Zn = 1:3:6)", "defect": "one H in an oxygen vacancy", "method": "Plane-wave PAW DFT in VASP 6.6.1, with the potentials In_d, Ga_d_GW, Zn, O and H, at 450 eV, in a periodic amorphous cell of about 72 metal atoms, made self-consistent at the one k-point (¼, ¼, ¼). Each run begins with a rough one in PBEsol, which in a charged cell gives a BRMIX warning, as it starts from neutral atoms. Every run is a single point at a structure that r²SCAN relaxed in our DFT code, in a cell that a learned potential had quenched. A defect's structure is a minimum from a search about one site. It needn't be the lowest there, nor its charge the stable one. The cell has one defect for about 100 O, and a uniform background cancels any charge. Its O are matched to the perfect film's by the least movement, which also names any vacant site, and a distance from the defect is from the nearest of that site and its H. r²SCAN and LAK are meta-GGAs, and HSE06 is a screened hybrid. A shift is a core electron's binding energy, as XPS sees it, less its element's mean in the perfect cell. An initial-state shift has no hole, and is that of the depth of r²SCAN's 1s level, for the metals too. A shift with the hole comes from the cost in total energy of taking an electron from one atom's O 1s, In 3d, Ga 2p or Zn 2p shell and out of the cell, while the valence electrons relax, without spin, and the atoms and the other core electrons are held. That cost less the 1s level's depth is set against its mean over eight O, or two atoms of that metal, drawn at random from the perfect cell, and the difference is added to the initial-state shift. A defect's cell is aligned with the perfect one on the levels of the half of the atoms that lie furthest from the defect. The atoms described are any hydroxyl's O, the nearest metal to any H on metal and, where electrons are trapped, the nearby metal or pair of metals whose spheres gain most s electrons in r²SCAN. Beside an H, those must also match the metals that hold the electrons in our DFT code. If that leaves no O or no metal, the most changed one is added, which is that within 4 Å whose 1s level the defect moves most, up or down. In, Ga and Zn count as bonded to O within 2.65, 2.35 and 2.5 Å, and to H within 2.45, 2.2 and 2.25, and H to O within 1.3.", "film's_making": "The film is modelled by 8 cubic, periodic and stoichiometric cells of 154 atoms, with no surface and no hydrogen of their own. A learned potential cooled each from a melt, at 10 K/ps from 1,900 to 700 K, at no pressure. r²SCAN relaxed the cells to zero pressure, though a cube keeps a shear stress of about 1 GPa, and aged them: it put a vacancy (neutral, and +2) or a proton at each O, or a hydride beside each metal atom, relaxed, undid that and relaxed again, and kept any form that was over 0.04 eV lower with no O–O or metal–metal bond. A wider search can still find lower ones. A sputtered or ALD film isn't made so, and its structure may differ.", "known_errors": "An initial-state shift can have the wrong sign beside a defect: in our first 450 or so defects, r²SCAN's hole added 0.4 to 1.0 eV at a hydroxyl, and took 0.3 to 1.0 eV from a metal with trapped electrons, 0.2 ± 0.1 from a hydride's metal and 0.1 ± 0.2 from an O beside a vacancy. Beside a charged defect that was alone, with no free carriers, the shifts would be roughly 0.2 eV higher for each positive charge and lower for each negative one, which can be 100% of them, and that isn't added. The few drawn atoms leave the zero of the shifts with a hole unsure by about 0.04 eV, or 8% of a shift of 0.5 eV. In five defects' cells, a cutoff of 600 eV or four k-points moved r²SCAN's shifts by at most 0.01 eV, or 2% of their mean size. Between gases, such shifts were within about 5% of those of PySCF with all electrons, though each metal had only two or three gases. No larger cell was tried, and no second code has repeated a film.", "lab_check": "Against hydroxyls' measured O 1s shifts in eight crystalline hydroxides and oxyhydroxides, r²SCAN's were 14% (0.16 eV) off on average, mostly too small, which passes our bar of 25%. LAK's and HSE06's were 12% off. In amorphous InGaZnO₄, ZnGa₂O₄ and ZnAl₂O₄, seven separations of O 1s from a metal's line, less the same in that metal's own oxide, were 92% (0.23 eV) off in r²SCAN, which misses that bar, though the sources themselves scatter by 0.1 to 0.3 eV. The shifts of metal–metal bonds in GaSe and InSe had the right sign and were 33% too small, but are too few for a test. No shift at a vacancy or a hydride was checked.", "series": "XPS shifts: single H atoms in oxygen vacancies in amorphous In–Ga–Zn oxide (In:Ga:Zn = 1:3:6)", "cell": {"name": "cell 5, site 106", "atoms_with_no_defect": "In7 Ga21 Zn42 O84", "side_Å": 12.36, "film's_density_g/cm³": 5.44}, "charge": "−1", "hydrogen_is": "H on metal", "metals_about_the_vacant_site_in_the_perfect_film": "GaZn3", "atoms_within_4_Å_of_the_defect_or_described_below,_by_their_numbers_in_this_cell,_xyz_in_Å": "the vacant site: 0.37 0.05 -0.01; H 153: 0.00 0.00 0.00; Ga 24: -0.97 0.83 -0.93; Zn 28: 0.70 -1.87 -0.29; Zn 29: 0.92 0.44 1.90; O 92: 1.65 -1.24 1.15; O 110: 2.41 1.40 0.86; Zn 67: 1.74 2.07 -0.88; O 118: 0.21 1.73 -2.13; O 114: -1.91 1.93 0.23; O 147: -2.14 -0.23 -1.86; O 93: -0.74 -2.43 -1.45; In 3: 3.59 -0.36 0.59; O 86: 3.23 -0.84 -1.47; O 129: 0.26 2.23 2.56; O 111: -1.91 -0.39 2.83; Zn 51: -0.76 3.15 1.19; O 133: -2.72 -2.27 0.58; O 79: 0.96 3.61 0.13; Zn 30: -2.74 -1.97 -1.30; O 103: 1.69 -3.42 -1.14; Ga 11: -0.49 -1.49 3.55; O 126: 0.81 -0.10 3.87; Zn 52: 0.79 -3.39 2.81", "about_this_form": ["A wider search in r²SCAN has since found a lower form at this site and charge.", "In r²SCAN this form's highest filled level lies over the conduction edge or within 0.3 eV of it, so in a larger cell the band may take its electrons.", "Its H is bonded as at charge +1, and metals nearby trap the two further electrons. Except in Ga-rich films with no In, such forms nearly always lie over their site's form at +1 in HSE06, even with the Fermi level at the conduction edge."], "atoms": [{"line": "O 1s of atom 126", "is": "the most changed O within 4 Å", "neighbours_(and_how_many_O_each_metal_has)": "Ga at 1.93 Å (3 O), Zn at 1.98 Å (4 O), Zn at 2.02 Å (4 O), Zn at 2.05 Å (4 O)", "from_the_defect_Å": 3.9, "in_the_perfect_film": "Ga at 1.88 Å (4 O), Zn at 1.99 Å (4 O), Zn at 2.02 Å (4 O), Zn at 2.11 Å (4 O)", "moved_from_there_Å": 0.19, "initial-state_shift_in_r²SCAN_eV": -0.07, "of_which_the_change_from_the_perfect_film_eV": -0.38, "shift_with_the_hole_eV": {"r²SCAN": -0.28, "LAK": -0.34, "HSE06": -0.35}}, {"line": "Ga 2p of atom 24", "is": "the nearest metal to an H on metal", "neighbours": "O at 1.83, 1.85 and 1.92 Å; H at 1.58 Å; nearest metal Ga at 2.94 Å", "from_the_defect_Å": 1.58, "in_the_perfect_film": "O at 1.83, 1.83, 1.85 and 1.91 Å; nearest metal Zn at 2.87 Å", "moved_from_there_Å": 0.08, "initial-state_shift_in_r²SCAN_eV": 0.24, "of_which_the_change_from_the_perfect_film_eV": 0.45, "shift_with_the_hole_eV": {"r²SCAN": 0.05, "LAK": 0.06, "HSE06": 0.04}}, {"line": "Ga 2p of atom 11", "is": "a metal with a share of the trapped electrons", "neighbours": "O at 1.92, 1.93 and 1.94 Å; nearest metal Zn at 2.41 Å", "from_the_defect_Å": 3.89, "in_the_perfect_film": "O at 1.83, 1.83, 1.88 and 1.88 Å; nearest metal Zn at 2.74 Å", "moved_from_there_Å": 0.34, "s_electrons_gained_in_r²SCAN": 0.15, "initial-state_shift_in_r²SCAN_eV": -0.29, "of_which_the_change_from_the_perfect_film_eV": -0.33, "shift_with_the_hole_eV": {"r²SCAN": -0.86, "LAK": -0.9, "HSE06": -0.96}}, {"line": "Zn 2p of atom 52", "is": "a metal with a share of the trapped electrons", "neighbours": "O at 1.99, 2.05 and 2.11 Å; nearest metal Ga at 2.41 Å", "from_the_defect_Å": 4.47, "in_the_perfect_film": "O at 1.98, 2.04, 2.05, 2.10 and 2.35 Å; nearest metal Zn at 2.96 Å", "moved_from_there_Å": 0.64, "s_electrons_gained_in_r²SCAN": 0.1, "initial-state_shift_in_r²SCAN_eV": 0.39, "of_which_the_change_from_the_perfect_film_eV": 0.49, "shift_with_the_hole_eV": {"r²SCAN": -0.24, "LAK": -0.28, "HSE06": -0.35}}], "other_atoms_within_4_Å": {"columns": "the atom (and its neighbours), its distance from the defect in Å, its initial-state shift in r²SCAN, and the change in that from the perfect film, in eV", "rows": ["Zn 28 (3 O and 1 H, was 4 O) 1.97 0.95 0.92", "Zn 29 (4 O and 1 H, was 4 O) 2.02 0.23 0.00", "O 92 (InZn2, was GaZn2) 2.16 -0.59 -0.25", "O 110 (In2Zn2) 2.59 -0.36 -0.28", "Zn 67 (4 O, was 5 O) 2.59 0.02 0.13", "O 118 (GaZn3) 2.71 0.63 0.33", "O 114 (Ga2Zn) 2.72 -0.10 0.09", "O 147 (Ga2Zn) 2.84 -0.02 0.13", "O 93 (InGaZn2) 2.92 0.46 0.37", "In 3 (6 O, was 5 O) 3.30 -0.67 -0.63", "O 86 (InGaZn) 3.34 -0.21 -0.16", "O 129 (InZn3) 3.37 -0.27 0.03", "O 111 (Ga2Zn) 3.44 0.29 -0.18", "Zn 51 (4 O) 3.45 -0.18 0.05", "O 133 (GaZn2) 3.59 -0.15 -0.01", "O 79 (InZn3) 3.61 -0.32 -0.07", "Zn 30 (4 O) 3.61 0.17 0.16", "O 103 (InGaZn2) 3.88 0.01 0.03"]}, "initial-state_shifts_in_r²SCAN_of_the_cell's_83_O": {"mean_change_from_the_perfect_film_of_the_13_within_4_Å_eV": -0.03, "greatest_eV": {"here": 1.07, "at_the_same_sites_in_the_perfect_film": 1.12}, "number_over_+0.8_eV": {"here": 1, "at_the_same_sites_in_the_perfect_film": 2}}, "rough_addition_to_the_shifts_beside_the_defect_if_it_were_alone,_with_no_background_or_free_carriers,_as_a_point_charge_in_the_film's_calculated_static_permittivity_eV": -0.24, "mean_seconds_for_one_hole_on_16_vCPUs,_with_the_last_two_starting_from_r²SCAN's_orbitals": {"the start in PBEsol": 193, "r²SCAN": 278, "LAK": 355, "HSE06": 2363}, "run_times": ["r²SCAN ground state, with core levels and field gradients, in VASP, 2 runs (154 atoms): 255 to 549 s each on 16 vCPUs (AMD EPYC).", "single points with a core hole in r²SCAN, then LAK, then HSE06, in VASP, 4 runs (154 atoms): 2,411 to 3,866 s each on 16 vCPUs (AMD EPYC).", "LAK ground state, with core levels and field gradients, in VASP (154 atoms): 664 s on 16 vCPUs (AMD EPYC).", "HSE06 ground state, with core levels and field gradients, in VASP (154 atoms): 2,242 s on 16 vCPUs (AMD EPYC)."]}